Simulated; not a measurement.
{"formula": "TiSb3(PO4)6", "space_group": "R3", "property": "effective masses", "method": {"name": "r²SCAN+U without spin–orbit coupling or phonons, as the bare bands' conductivity masses, averaged over each edge's carriers at 300 K", "program": "The DFT code and BoltzTraP2 26.3.1", "known_error": "We have no test on magnets or on bands as narrow as its electrons' and holes', whose masses depend strongly on the functional and the U, and whose real carriers often hop as small polarons."}, "notes": ["A carrier's mass is the harmonic mean over directions.", "The distance to the next band is the least at one k-point, among the states within 0.1 eV of the edge.", "The masses are averaged over magnetic domains.", "The moments are held in their order, which a real crystal may have lost at 300 K. Another order, even of nearly the same energy, can halve or double a heavy mass.", "These masses can depend strongly on the U, and with the same U two codes differed by a quarter in one of our tests. Real carriers in such a crystal may hop as small polarons, which are left out.", "The remaining notes are on the crystal's structure and ground state.", "r²SCAN+U can choose the wrong magnetic order, or give one to a crystal that really has none."], "caution": "Some of these results are doubtful; see the notes after them.", "structure": {"cell": {"a": 8.339, "c": 22.814}, "sites": [["Ti", "3a", 0, 0, -0.0005], ["Sb", "3a", 0, 0, 0.2038], ["Sb", "3a", 0, 0, 0.5068], ["Sb", "3a", 0, 0, 0.7146], ["P", "9b", 0.0007, 0.7108, 0.6053], ["P", "9b", 0.0073, 0.2917, 0.1067], ["O", "9b", 0.0193, 0.8258, 0.9489], ["O", "9b", 0.0161, 0.2001, 0.0503], ["O", "9b", 0.0731, 0.8562, 0.2526], ["O", "9b", 0.0838, 0.8622, 0.5567], ["O", "9b", 0.1531, 0.7054, 0.3282], ["O", "9b", 0.1598, 0.4484, 0.4363], ["O", "9b", 0.1887, 0.4448, 0.8229], ["O", "9b", 0.2067, 0.4445, 0.1238]], "relaxed_in": "r²SCAN+U (U = 1.4 eV on Ti)", "starting_structure": "a calculated one from the Alexandria database"}, "values": {"electron_mass_mₑ": 4.0, "electron_masses_by_direction_mₑ": {"in the ab plane": 3.3, "along c": 6.7}, "electron_density_of_states_mass_mₑ": 2.8, "effective_density_of_conduction_states_at_300_K_per_cm3": 1.2e+20, "distance_to_the_next_conduction_band_of_its_spin_eV": 0.16, "hole_mass_mₑ": 7.0, "hole_masses_by_direction_mₑ": {"in the ab plane": 5.6, "along c": 13}, "hole_density_of_states_mass_mₑ": 5.6, "effective_density_of_valence_states_at_300_K_per_cm3": 3.3e+20, "distance_to_the_next_valence_band_of_its_spin_eV": 2.87}, "ground_state": {"method": "r²SCAN+U", "program": "dft", "energy_above_hull_meV_per_atom": 20, "magnetic_order": "antiferromagnetic", "kind_of_order_is_decided_in_this_method": false}, "notes_on_the_results": {"notes": ["The gap of these bands, 0.47 eV, is well under HSE06's, 1.24, so their edges may be other states than the real ones, or have other shapes.", "The magnetic cell is twice as large as the crystal's primitive cell. That folds the bands, so the next band can be the same one, brought from another wavevector.", "The remaining notes are on the crystal's structure and ground state.", "Started from a learned potential's guess instead, DFT relaxes the crystal into another form, with space group R3 and 13.22 Å³ per atom, which is 4 meV per atom lower.", "Where a spin is spread over several atoms, as here, the gap in r²SCAN+U was mostly from a tenth to nearly all of HSE06's in our tests."]}, "run_times": {"this_property": ["r²SCAN+U single point with band energies, 5 runs (68 atoms, 54 k-points, spin-polarised): from 4.0 min (bands at 31 k-points) to 16 min (bands at 320 k-points) on 16 vCPUs (AMD EPYC), summing to 51 min.", "BoltzTraP2, band interpolation and Boltzmann transport (68 atoms, 16 bands, 310 irreducible k-points): 4 s on 4 vCPUs (Intel Xeon).", "Together these used 14 vCPU-hours."]}}